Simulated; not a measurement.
{"material": "amorphous Sb₃₀Se₄₆Te₂₄", "nominal_atomic_percent": {"Sb": 30.0, "Se": 46.0, "Te": 24.0}, "how_its_cells_were_made": "A learned potential (a NEP) cooled 6 melts of about 100 atoms (starting temperature 1200 K) at 0.7 to 2.1 K/ps, under 0.3 GPa, and another, PET-MAD, annealed them. VASP, in r²SCAN+rVV10 without spin, then relaxed each glass's atoms and volume at 0 K. The melts were cooled under a load, which was chosen to bring six trial glasses near their measured densities. So fast a quench leaves more disorder than a real glass has, and the composition may really crystallise or unmix.", "cell": "Number 3 of 6. One cell's values scatter about the glass's.", "atoms_in_the_cell": {"Sb": 30, "Se": 46, "Te": 24}, "structure": {"method": "A learned potential's quench, last relaxed in r²SCAN+rVV10 by our DFT code.", "cubic_cell_side_angstrom": 14.753, "positions_angstrom": {"Sb": [[4.64, 9.41, 8.34], [6.58, 7.76, 12.25], [1.86, 5.23, 7.58], [8.21, 12.06, 8.81], [9.35, 0.82, 4.39], [12.12, 5.46, 8.04], [11.16, 5.91, 0.81], [1.0, 2.04, 13.24], [13.34, 1.99, 6.13], [12.03, 2.25, 10.37], [3.44, 12.51, 6.21], [14.1, 12.88, 11.82], [10.91, 6.03, 11.73], [11.39, 0.1, 0.51], [11.04, 11.71, 2.99], [7.69, 6.52, 8.87], [2.75, 12.88, 2.2], [1.71, 8.88, 6.34], [7.84, 1.57, 0.83], [11.67, 10.88, 9.38], [3.47, 1.88, 5.66], [11.14, 11.23, 13.79], [0.06, 11.1, 3.95], [2.58, 9.85, 14.2], [5.39, 1.93, 11.85], [8.88, 1.0, 11.22], [5.5, 7.99, 1.23], [2.6, 1.82, 9.31], [0.61, 1.99, 2.38], [14.05, 5.81, 4.57]], "Se": [[11.78, 7.6, 13.69], [7.88, 11.18, 4.85], [1.1, 3.91, 5.45], [10.04, 2.23, 14.39], [4.11, 9.92, 5.7], [3.66, 9.68, 1.82], [9.64, 11.45, 10.89], [14.17, 7.0, 6.91], [10.28, 11.76, 7.29], [13.07, 13.1, 9.45], [3.45, 6.85, 6.38], [5.69, 0.55, 6.22], [12.98, 10.39, 12.18], [8.11, 14.69, 8.97], [5.98, 10.13, 11.06], [7.52, 3.2, 10.84], [4.51, 12.04, 8.54], [6.99, 0.06, 12.76], [9.11, 7.82, 10.65], [5.53, 6.28, 10.4], [8.54, 2.86, 3.06], [12.61, 10.49, 5.02], [1.45, 14.62, 3.7], [12.67, 7.08, 10.12], [12.07, 4.13, 5.23], [12.34, 13.47, 4.42], [11.34, 13.72, 12.87], [7.13, 8.84, 7.72], [0.86, 11.76, 6.4], [4.02, 3.54, 7.68], [1.0, 8.61, 3.88], [11.98, 0.98, 3.63], [0.15, 0.77, 11.11], [1.96, 0.33, 7.22], [1.28, 12.05, 0.27], [10.3, 4.02, 9.46], [0.3, 8.53, 0.28], [4.35, 7.27, 13.79], [14.23, 4.82, 1.08], [6.32, 3.59, 14.72], [4.83, 0.58, 9.68], [2.55, 4.15, 11.69], [12.79, 11.6, 1.07], [8.59, 6.58, 0.97], [9.38, 2.39, 6.47], [14.59, 0.53, 0.43]], "Te": [[3.0, 14.62, 12.92], [14.15, 3.23, 8.73], [9.12, 6.37, 4.59], [6.36, 6.34, 5.4], [1.1, 6.21, 14.57], [9.39, 9.25, 3.59], [12.96, 3.62, 12.81], [2.21, 7.55, 10.62], [9.12, 13.42, 1.52], [1.99, 11.88, 11.01], [11.07, 0.8, 7.53], [5.44, 11.35, 13.31], [5.89, 12.03, 3.5], [10.17, 7.43, 6.93], [8.04, 5.1, 13.65], [4.39, 14.53, 0.53], [3.18, 2.93, 1.39], [5.4, 4.27, 3.83], [0.88, 9.74, 9.67], [7.26, 10.02, 0.09], [11.92, 7.71, 2.85], [6.15, 0.0, 3.76], [3.14, 5.44, 2.61], [0.35, 5.42, 11.48]]}}, "density": {"method": "The volume that VASP's r²SCAN+rVV10 gave after the learned potential's quench.", "known_error": "It was about 4% under the measured density in 32 chalcogenide glasses and films.", "g_per_cm3": 5.35}, "thermal_conductivity": {"method": "Calculated by the harmonic theory of Allen and Feldman, in r²SCAN+rVV10 without spin, by our plane-wave PAW DFT code. That relaxed the cell's atoms again at its volume, to 0.003 eV/Å, and found its force constants by perturbation theory, at 300 eV and Γ. They were interpolated to 4×4×4 wavevectors. The long-ranged forces of the Born charges are left out in this cell, where the filled and empty levels at that k-point, which may be a defect's, lie within 0.5 eV, and the levels there are smeared by 0.05 eV. A mode's diffusivity sums its couplings to the others by the heat flux, and we gave that sum's delta function a Gaussian's standard deviation of 0.3 meV, which is four spacings of the lower half of the modes. The modes have Bose–Einstein statistics, and the structure is frozen at every temperature. Anharmonicity, the long free paths of sound waves, any electrons' heat and a film's interfaces are left out.", "known_error": "It usually reads low, and it failed its check on changes. For about 35 chalcogenide glasses and films at room temperature, it gave a median of about 0.75 of the measured value, and 0.6 to 1.15 for eight in ten. Most bulk selenides read about 0.7, as did Ge₂Sb₂Te₅, the best-measured film, while one laboratory's films and two Te-rich glasses mostly read high. It followed the changes among bulk Ge–Ga–Se glasses, but among like tellurides it did worse than assuming none. Other temperatures are unchecked, and many such glasses soften or crystallise below 600 K.", "at_300_k_w_per_m_k": 0.152, "along_x_y_and_z_at_300_k_w_per_m_k": [0.165, 0.149, 0.143], "by_temperature_w_per_m_k": {"100 K": 0.141, "150 K": 0.148, "200 K": 0.15, "250 K": 0.151, "300 K": 0.152, "400 K": 0.153, "500 K": 0.153, "600 K": 0.153}}, "notes_on_the_results": {"remarks": ["1 of the 6 melts showed Bragg peaks at first, and ended amorphous only when cooled again, faster."]}, "run_times": ["r²SCAN+rVV10 relaxation, perturbation theory and Allen–Feldman sums in our DFT code (100 atoms): 2,770 s on 16 vCPUs (AMD EPYC)."]}